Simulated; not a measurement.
{"material": "amorphous Ba₀.₈Nb₀.₂O₁.₃ on Si", "family": "amorphous insulators on silicon, germanium and other cubic channels", "design": {"channel": "Si", "host": "Ba", "guest": "Nb", "share": 0.2, "nitrogen": 0}, "what": "one periodic stack of amorphous Ba₀.₈Nb₀.₂O₁.₃ and Si(001), with two interfaces", "formula": "Ba32Nb8O68Si88", "method": "A stack is periodic, with two abrupt interfaces on Si(001), and has no native oxide, interlayer, hydrogen or fixed charge. The insulator has just enough extra anions to take the electrons of the faces' cut bonds. The insulator was melted and quenched between the faces by the learned potential PET-MAD, with every mass set to 25 u, under restraints that keep the channel whole, its back bonds free of anions, the anions apart and the film unpolarised. Then r²SCAN relaxed it for up to about eight steps at one k-point, with the channel's inner planes held, and lined up the two sides by the potentials at their atoms. The insulator's edges are medians over 6 cells of the glass alone, which PET-MAD quenched and r²SCAN relaxed. They are from PBE0 with 1/ε∞ of exact exchange, in one snapshot of PET-MAD's zero-point and 300 K vibrations. The channel's edges are HSE06's at r²SCAN's lattice, with the valence edge raised as spin–orbit coupling raises r²SCAN's. The code is our DFT code, but for the channel's lattice and spin–orbit shift and the glass's ε∞, which are VASP's.", "check_against_measurements": {"summary": "This method failed its check, against internal photoemission from one group on 12 channels and photoemission from seven groups on silicon. Between channels, a change in the insulator's conduction edge over the channel's valence edge was 0.68 eV off (root mean square), where 0.5 was allowed and predicting no change gives 0.70. A change of insulator was 0.69 eV off for electrons, against 0.64, and 0.87 for holes, against 0.92. Without silica, both were about twice as far off as predicting no change. Against internal photoemission, the conduction edges of insulators other than silica lay 0.5 eV too low on silicon, on average, and 0.5 eV too high on germanium. Barriers for holes were 0.7 eV too high on average, and Al₂O₃'s and HfO₂'s on silicon 0.9 to 2.3 eV too high. Nine of the alloy channels weren't compared, SiGe among them. The channel's gap, which the barrier for electrons subtracts, is unchecked, as are the density, the permittivity and the bonds.", "properties": {}}, "caveats": ["The potential feels no long-range field, and it sets where the ions near the interface end up, and so the interface's dipole. Melting eight pairs again in r²SCAN moved their mean barriers by up to 0.7 eV, and the standard errors leave that out.", "A stack has a gap if r²SCAN gives it over 0.3 eV at its one k-point. The others are averaged in, and the mean is unsound if they are the majority.", "By our own rule, a cell is partly crystallised if its cations' strongest Bragg peak is over half a perfect crystal's. Glassy ones have 0.15 to 0.4 of it, and some lie between.", "The hybrid's gaps of these glasses can miss those of real films by about 2 eV either way. Silica's is 9.9 eV against a measured 8.9 (Afanas'ev and Stesmans, 2000)."], "this_stack": {"electron_barrier_ev": 0.335, "hole_barrier_ev": 3.163, "r2scan_gap_at_one_k_point_ev": 1.072}, "mean_of_all_stacks": {"electron_barrier_ev": 1.094, "hole_barrier_ev": 2.401, "percent_with_a_gap": 80.0}, "partly_crystallised": false, "strongest_bragg_peak_of_the_cations": 0.296, "mean_atom_of_the_channel_faces": {"bonds_to_insulator_anions": 2.062, "bonds_to_insulator_cations": 0.0, "bonds_along_the_face": 0.0, "share_with_under_four_bonds": 0.0}, "largest_force_left_ev_angstrom": 0.112, "quench_ps": 14.1, "structure_from_learned_potential": {"lattice_angstrom": [[10.88, 0.0, 0.0], [0.0, 10.88, 0.0], [0.0, 0.0, 33.609]], "sites_fractional": [["Si", 0.9889, 0.9816, 0.4043], ["Si", 0.2711, 0.2688, 0.4039], ["Si", 0.9692, 0.487, 0.4061], ["Si", 0.2693, 0.7634, 0.4072], ["Si", 0.4664, 0.9879, 0.4043], ["Si", 0.7714, 0.2603, 0.4062], ["Si", 0.4849, 0.4813, 0.4043], ["Si", 0.7695, 0.7738, 0.4058], ["Si", 0.1233, 0.3817, 0.367], ["Si", 0.3681, 0.1254, 0.3618], ["Si", 0.127, 0.8685, 0.3649], ["Si", 0.3772, 0.6259, 0.3653], ["Si", 0.6277, 0.3701, 0.3654], ["Si", 0.88, 0.1245, 0.3648], ["Si", 0.6222, 0.8811, 0.3671], ["Si", 0.8677, 0.6263, 0.3641], ["Si", 0.0032, 0.2522, 0.3248], ["Si", 0.2449, 0.9972, 0.3231], ["Si", 0.9996, 0.7473, 0.324], ["Si", 0.2492, 0.5028, 0.3247], ["Si", 0.5012, 0.2489, 0.3237], ["Si", 0.7492, 0.0019, 0.3248], ["Si", 0.5026, 0.7514, 0.3249], ["Si", 0.7463, 0.4988, 0.3238], ["Si", 0.125, 0.125, 0.2832], ["Si", 0.375, 0.375, 0.2832], ["Si", 0.125, 0.625, 0.2832], ["Si", 0.375, 0.875, 0.2832], ["Si", 0.625, 0.125, 0.2832], ["Si", 0.875, 0.375, 0.2832], ["Si", 0.625, 0.625, 0.2832], ["Si", 0.875, 0.875, 0.2832], ["Si", 0.0, 0.0, 0.2428], ["Si", 0.25, 0.25, 0.2428], ["Si", 0.0, 0.5, 0.2428], ["Si", 0.25, 0.75, 0.2428], ["Si", 0.5, 0.0, 0.2428], ["Si", 0.75, 0.25, 0.2428], ["Si", 0.5, 0.5, 0.2428], ["Si", 0.75, 0.75, 0.2428], ["Si", 0.125, 0.375, 0.2023], ["Si", 0.375, 0.125, 0.2023], ["Si", 0.125, 0.875, 0.2023], ["Si", 0.375, 0.625, 0.2023], ["Si", 0.625, 0.375, 0.2023], ["Si", 0.875, 0.125, 0.2023], ["Si", 0.625, 0.875, 0.2023], ["Si", 0.875, 0.625, 0.2023], ["Si", 0.0, 0.25, 0.1619], ["Si", 0.25, 0.0, 0.1619], ["Si", 0.0, 0.75, 0.1619], ["Si", 0.25, 0.5, 0.1619], ["Si", 0.5, 0.25, 0.1619], ["Si", 0.75, 0.0, 0.1619], ["Si", 0.5, 0.75, 0.1619], ["Si", 0.75, 0.5, 0.1619], ["Si", 0.125, 0.125, 0.1214], ["Si", 0.375, 0.375, 0.1214], ["Si", 0.125, 0.625, 0.1214], ["Si", 0.375, 0.875, 0.1214], ["Si", 0.625, 0.125, 0.1214], ["Si", 0.875, 0.375, 0.1214], ["Si", 0.625, 0.625, 0.1214], ["Si", 0.875, 0.875, 0.1214], ["Si", 0.9972, 0.0054, 0.0807], ["Si", 0.2451, 0.2532, 0.0806], ["Si", 0.0029, 0.4991, 0.0801], ["Si", 0.2474, 0.7514, 0.0802], ["Si", 0.5023, 0.9999, 0.0809], ["Si", 0.7519, 0.2476, 0.0791], ["Si", 0.5016, 0.5017, 0.0797], ["Si", 0.7495, 0.7483, 0.0805], ["Si", 0.1163, 0.3678, 0.0383], ["Si", 0.3741, 0.1265, 0.042], ["Si", 0.1231, 0.8839, 0.0406], ["Si", 0.3741, 0.6277, 0.0394], ["Si", 0.6291, 0.3765, 0.0383], ["Si", 0.8787, 0.1255, 0.0364], ["Si", 0.6283, 0.8759, 0.0396], ["Si", 0.8803, 0.6289, 0.0394], ["Si", 0.9667, 0.253, 0.9824], ["Si", 0.2638, 0.9925, 0.0001], ["Si", 0.9859, 0.7787, 0.9996], ["Si", 0.2655, 0.4807, 0.0014], ["Si", 0.4775, 0.2683, 0.0017], ["Si", 0.7672, 0.9789, 0.9957], ["Si", 0.4788, 0.7755, 0.9999], ["Si", 0.7741, 0.4863, 0.9987], ["O", 0.7856, 0.4578, 0.6395], ["Ba", 0.6088, 0.4232, 0.5814], ["Ba", 0.9505, 0.6399, 0.6823], ["O", 0.6941, 0.9939, 0.954], ["O", 0.3368, 0.608, 0.8616], ["O", 0.4884, 0.0547, 0.4465], ["O", 0.203, 0.8573, 0.6206], ["O", 0.1578, 0.9287, 0.7942], ["Ba", 0.7651, 0.804, 0.5792], ["Ba", 0.0395, 0.0821, 0.9059], ["O", 0.71, 0.3318, 0.7923], ["O", 0.1339, 0.8755, 0.8739], ["O", 0.5307, 0.5221, 0.4477], ["Nb", 0.781, 0.1987, 0.818], ["Ba", 0.2569, 0.9456, 0.7182], ["Ba", 0.3035, 0.3105, 0.9195], ["O", 0.2378, 0.6008, 0.5929], ["Ba", 0.4996, 0.2706, 0.4866], ["O", 0.8562, 0.1103, 0.7775], ["O", 0.2606, 0.1843, 0.6984], ["O", 0.5197, 0.2643, 0.722], ["Ba", 0.2556, 0.6404, 0.7749], ["O", 0.0272, 0.0326, 0.7081], ["O", 0.7673, 0.3397, 0.5343], ["Ba", 0.9941, 0.7954, 0.484], ["O", 0.8736, 0.8882, 0.837], ["O", 0.8822, 0.1691, 0.9523], ["O", 0.305, 0.4419, 0.7237], ["O", 0.6949, 0.6067, 0.5456], ["O", 0.2341, 0.5219, 0.9557], ["Ba", 0.9249, 0.1882, 0.5029], ["O", 0.4166, 0.4455, 0.5313], ["Ba", 0.6793, 0.9569, 0.4839], ["O", 0.2225, 0.7143, 0.4495], ["O", 0.4985, 0.9389, 0.6755], ["O", 0.034, 0.6931, 0.8039], ["Nb", 0.2763, 0.9874, 0.8309], ["Ba", 0.928, 0.8704, 0.7523], ["O", 0.0437, 0.0152, 0.4474], ["O", 0.0484, 0.7279, 0.9596], ["O", 0.3923, 0.8962, 0.8609], ["O", 0.7393, 0.534, 0.9542], ["Ba", 0.7504, 0.5053, 0.4776], ["Ba", 0.4779, 0.0003, 0.9286], ["O", 0.8669, 0.8244, 0.6542], ["Ba", 0.2685, 0.0188, 0.4825], ["O", 0.6237, 0.6614, 0.8539], ["Ba", 0.7074, 0.1143, 0.709], ["Ba", 0.2611, 0.3324, 0.5759], ["O", 0.1619, 0.7177, 0.7108], ["O", 0.8784, 0.3807, 0.9848], ["O", 0.7321, 0.7364, 0.4506], ["Nb", 0.0049, 0.7884, 0.8485], ["Ba", 0.9922, 0.9958, 0.6365], ["O", 0.3795, 0.3738, 0.4144], ["Ba", 0.4737, 0.6724, 0.5128], ["Ba", 0.2075, 0.468, 0.4756], ["O", 0.727, 0.21, 0.4487], ["Ba", 0.828, 0.5478, 0.8129], ["O", 0.3723, 0.3743, 0.9923], ["Ba", 0.4239, 0.9826, 0.5872], ["Ba", 0.4684, 0.26, 0.8036], ["O", 0.3686, 0.8813, 0.991], ["Ba", 0.7338, 0.7486, 0.9241], ["Nb", 0.3725, 0.3106, 0.6962], ["O", 0.8699, 0.9557, 0.5245], ["O", 0.8741, 0.8727, 0.9838], ["Nb", 0.881, 0.3233, 0.6541], ["O", 0.3893, 0.0377, 0.7921], ["O", 0.8744, 0.3703, 0.4167], ["O", 0.8756, 0.3256, 0.7094], ["O", 0.0817, 0.2836, 0.9514], ["O", 0.8154, 0.6252, 0.7459], ["O", 0.0111, 0.723, 0.5625], ["Ba", 0.0592, 0.2137, 0.7445], ["O", 0.2332, 0.2304, 0.4483], ["O", 0.2367, 0.0391, 0.9551], ["Nb", 0.4902, 0.5494, 0.8491], ["O", 0.8106, 0.1732, 0.6414], ["O", 0.9922, 0.5496, 0.4491], ["O", 0.4797, 0.5117, 0.7959], ["O", 0.5631, 0.8759, 0.5445], ["Nb", 0.5606, 0.8178, 0.708], ["Ba", 0.3209, 0.6213, 0.665], ["O", 0.0328, 0.3496, 0.6314], ["O", 0.5143, 0.7493, 0.9537], ["O", 0.6443, 0.1191, 0.8399], ["O", 0.5064, 0.3938, 0.8728], ["O", 0.2601, 0.8196, 0.5358], ["O", 0.6831, 0.8961, 0.7389], ["O", 0.0812, 0.3614, 0.5279], ["O", 0.5052, 0.2203, 0.9564], ["O", 0.8781, 0.8791, 0.4148], ["O", 0.4026, 0.3742, 0.646], ["Ba", 0.589, 0.8868, 0.8131], ["O", 0.3688, 0.145, 0.5395], ["Ba", 0.6571, 0.4853, 0.7205], ["Ba", 0.7067, 0.2898, 0.9228], ["Ba", 0.2709, 0.7432, 0.9246], ["O", 0.2456, 0.1373, 0.8572], ["O", 0.8813, 0.2634, 0.8572], ["O", 0.4402, 0.7897, 0.7458], ["Nb", 0.174, 0.7511, 0.578], ["Ba", 0.0071, 0.5136, 0.9342], ["Ba", 0.9358, 0.4831, 0.5662], ["O", 0.5642, 0.6689, 0.6804], ["O", 0.9315, 0.6661, 0.8793], ["O", 0.3688, 0.8763, 0.4172]]}, "structure_after_r2scan": {"lattice_angstrom": [[10.88, 0.0, 0.0], [0.0, 10.88, 0.0], [0.0, 0.0, 33.609]], "sites_fractional": [["Si", 0.9885, 0.9798, 0.4039], ["Si", 0.2716, 0.2663, 0.4041], ["Si", 0.9716, 0.4847, 0.4057], ["Si", 0.269, 0.7629, 0.4068], ["Si", 0.4682, 0.9859, 0.4036], ["Si", 0.7714, 0.2604, 0.4056], ["Si", 0.4863, 0.478, 0.4036], ["Si", 0.7692, 0.7714, 0.4053], ["Si", 0.1247, 0.3794, 0.3672], ["Si", 0.3686, 0.1237, 0.3618], ["Si", 0.1267, 0.8676, 0.3647], ["Si", 0.3776, 0.6241, 0.3657], ["Si", 0.628, 0.3685, 0.3648], ["Si", 0.8798, 0.1236, 0.3649], ["Si", 0.6233, 0.8794, 0.3668], ["Si", 0.869, 0.6241, 0.3642], ["Si", 0.0027, 0.2519, 0.3247], ["Si", 0.2448, 0.9965, 0.3229], ["Si", 0.9991, 0.7469, 0.3238], ["Si", 0.2495, 0.5016, 0.3246], ["Si", 0.5004, 0.248, 0.3234], ["Si", 0.7496, 0.0012, 0.3245], ["Si", 0.5017, 0.7508, 0.3248], ["Si", 0.7466, 0.4982, 0.3235], ["Si", 0.125, 0.125, 0.2832], ["Si", 0.375, 0.375, 0.2832], ["Si", 0.125, 0.625, 0.2832], ["Si", 0.375, 0.875, 0.2832], ["Si", 0.625, 0.125, 0.2832], ["Si", 0.875, 0.375, 0.2832], ["Si", 0.625, 0.625, 0.2832], ["Si", 0.875, 0.875, 0.2832], ["Si", 0.0, 0.0, 0.2428], ["Si", 0.25, 0.25, 0.2428], ["Si", 0.0, 0.5, 0.2428], ["Si", 0.25, 0.75, 0.2428], ["Si", 0.5, 0.0, 0.2428], ["Si", 0.75, 0.25, 0.2428], ["Si", 0.5, 0.5, 0.2428], ["Si", 0.75, 0.75, 0.2428], ["Si", 0.125, 0.375, 0.2023], ["Si", 0.375, 0.125, 0.2023], ["Si", 0.125, 0.875, 0.2023], ["Si", 0.375, 0.625, 0.2023], ["Si", 0.625, 0.375, 0.2023], ["Si", 0.875, 0.125, 0.2023], ["Si", 0.625, 0.875, 0.2023], ["Si", 0.875, 0.625, 0.2023], ["Si", 0.0, 0.25, 0.1619], ["Si", 0.25, 0.0, 0.1619], ["Si", 0.0, 0.75, 0.1619], ["Si", 0.25, 0.5, 0.1619], ["Si", 0.5, 0.25, 0.1619], ["Si", 0.75, 0.0, 0.1619], ["Si", 0.5, 0.75, 0.1619], ["Si", 0.75, 0.5, 0.1619], ["Si", 0.125, 0.125, 0.1214], ["Si", 0.375, 0.375, 0.1214], ["Si", 0.125, 0.625, 0.1214], ["Si", 0.375, 0.875, 0.1214], ["Si", 0.625, 0.125, 0.1214], ["Si", 0.875, 0.375, 0.1214], ["Si", 0.625, 0.625, 0.1214], ["Si", 0.875, 0.875, 0.1214], ["Si", 0.9969, 0.0044, 0.0815], ["Si", 0.245, 0.2534, 0.0809], ["Si", 0.0037, 0.498, 0.08], ["Si", 0.2483, 0.7512, 0.0803], ["Si", 0.5041, 0.998, 0.0813], ["Si", 0.7533, 0.2456, 0.08], ["Si", 0.5016, 0.5009, 0.0801], ["Si", 0.7502, 0.7479, 0.0802], ["Si", 0.1159, 0.3662, 0.0374], ["Si", 0.3749, 0.1248, 0.0437], ["Si", 0.1236, 0.8847, 0.0413], ["Si", 0.3751, 0.6269, 0.0396], ["Si", 0.6296, 0.3743, 0.0398], ["Si", 0.8783, 0.1231, 0.0376], ["Si", 0.6304, 0.8767, 0.0392], ["Si", 0.8805, 0.627, 0.0392], ["Si", 0.9744, 0.2496, 0.9867], ["Si", 0.2672, 0.9922, 0.0012], ["Si", 0.9886, 0.7784, 0.0001], ["Si", 0.2693, 0.4773, 0.0025], ["Si", 0.4802, 0.2643, 0.0036], ["Si", 0.7713, 0.9797, 0.9954], ["Si", 0.4808, 0.7745, 0.0012], ["Si", 0.7732, 0.4806, 0.9996], ["O", 0.802, 0.4355, 0.6332], ["Ba", 0.6105, 0.429, 0.5798], ["Ba", 0.9299, 0.6169, 0.6801], ["O", 0.6981, 0.9969, 0.9532], ["O", 0.3358, 0.5804, 0.8601], ["O", 0.4896, 0.0515, 0.4464], ["O", 0.1995, 0.8371, 0.6225], ["O", 0.1452, 0.8749, 0.7998], ["Ba", 0.768, 0.8091, 0.5762], ["Ba", 0.0369, 0.0638, 0.9102], ["O", 0.711, 0.3079, 0.7967], ["O", 0.1362, 0.8594, 0.8761], ["O", 0.5344, 0.5154, 0.4474], ["Nb", 0.7759, 0.1635, 0.8171], ["Ba", 0.2531, 0.9061, 0.7191], ["Ba", 0.2985, 0.2941, 0.9229], ["O", 0.2035, 0.5718, 0.5998], ["Ba", 0.4971, 0.2676, 0.4851], ["O", 0.8539, 0.0889, 0.7743], ["O", 0.2635, 0.1357, 0.6912], ["O", 0.5094, 0.2256, 0.7239], ["Ba", 0.2449, 0.5974, 0.775], ["O", 0.0307, 0.9983, 0.7086], ["O", 0.7725, 0.3396, 0.5348], ["Ba", 0.9953, 0.7896, 0.4824], ["O", 0.8786, 0.8609, 0.8329], ["O", 0.8926, 0.1549, 0.9574], ["O", 0.2751, 0.3791, 0.7285], ["O", 0.7033, 0.6078, 0.5446], ["O", 0.2371, 0.5137, 0.9562], ["Ba", 0.9309, 0.1874, 0.5012], ["O", 0.4161, 0.4435, 0.5316], ["Ba", 0.6881, 0.9625, 0.4802], ["O", 0.2227, 0.7188, 0.4501], ["O", 0.4952, 0.8941, 0.6754], ["O", 0.034, 0.6508, 0.8058], ["Nb", 0.2657, 0.9537, 0.8341], ["Ba", 0.9224, 0.841, 0.7517], ["O", 0.0434, 0.0133, 0.4473], ["O", 0.0577, 0.7282, 0.9611], ["O", 0.3905, 0.8747, 0.8636], ["O", 0.7384, 0.5265, 0.9547], ["Ba", 0.755, 0.5014, 0.4765], ["Ba", 0.4803, 0.9946, 0.929], ["O", 0.8582, 0.8127, 0.6565], ["Ba", 0.269, 0.0121, 0.4807], ["O", 0.6206, 0.6258, 0.8535], ["Ba", 0.6949, 0.0709, 0.7055], ["Ba", 0.2627, 0.3183, 0.5753], ["O", 0.1531, 0.6772, 0.711], ["O", 0.8742, 0.3713, 0.986], ["O", 0.7309, 0.7342, 0.4504], ["Nb", 0.0145, 0.7703, 0.8456], ["Ba", 0.9957, 0.9771, 0.6364], ["O", 0.3799, 0.3718, 0.4146], ["Ba", 0.4845, 0.6752, 0.5075], ["Ba", 0.2105, 0.4688, 0.4756], ["O", 0.7263, 0.2126, 0.4488], ["Ba", 0.8281, 0.5276, 0.8164], ["O", 0.3753, 0.37, 0.9936], ["Ba", 0.4212, 0.964, 0.5853], ["Ba", 0.4571, 0.2209, 0.8049], ["O", 0.369, 0.8791, 0.9912], ["Ba", 0.7343, 0.7373, 0.9245], ["Nb", 0.363, 0.2692, 0.697], ["O", 0.8763, 0.9552, 0.5237], ["O", 0.8772, 0.8717, 0.9829], ["Nb", 0.8635, 0.2825, 0.6488], ["O", 0.3701, 0.9955, 0.7913], ["O", 0.8762, 0.3686, 0.4168], ["O", 0.849, 0.2832, 0.7041], ["O", 0.0797, 0.2813, 0.9513], ["O", 0.8105, 0.5896, 0.747], ["O", 0.014, 0.723, 0.5614], ["Ba", 0.0512, 0.1955, 0.7355], ["O", 0.2371, 0.2269, 0.4491], ["O", 0.2423, 0.0435, 0.9563], ["Nb", 0.4866, 0.5149, 0.8478], ["O", 0.7768, 0.1415, 0.6363], ["O", 0.9951, 0.5464, 0.4492], ["O", 0.4734, 0.4748, 0.7947], ["O", 0.5687, 0.8753, 0.5404], ["Nb", 0.558, 0.7736, 0.7076], ["Ba", 0.3137, 0.5842, 0.6674], ["O", 0.0241, 0.2676, 0.6336], ["O", 0.5176, 0.7477, 0.9547], ["O", 0.6341, 0.0774, 0.8328], ["O", 0.4992, 0.3613, 0.8722], ["O", 0.2798, 0.7861, 0.5416], ["O", 0.6755, 0.8559, 0.7395], ["O", 0.0852, 0.3583, 0.528], ["O", 0.5084, 0.2124, 0.9587], ["O", 0.8771, 0.8778, 0.4151], ["O", 0.3965, 0.3516, 0.65], ["Ba", 0.5726, 0.8497, 0.8118], ["O", 0.3626, 0.1322, 0.5397], ["Ba", 0.6522, 0.4418, 0.7262], ["Ba", 0.7174, 0.2666, 0.9271], ["Ba", 0.2793, 0.7266, 0.925], ["O", 0.2428, 0.1097, 0.8562], ["O", 0.8719, 0.2085, 0.86], ["O", 0.4345, 0.7441, 0.7446], ["Nb", 0.1741, 0.7293, 0.5807], ["Ba", 0.0079, 0.5127, 0.9388], ["Ba", 0.9386, 0.4791, 0.566], ["O", 0.5672, 0.6239, 0.6809], ["O", 0.94, 0.6587, 0.8805], ["O", 0.371, 0.874, 0.4167]]}, "definitions": "The barrier for holes is the channel's valence edge less the insulator's, and that for electrons is the insulator's conduction edge less the channel's. By our own rule, the glass's valence edge passes over one filled level for every 20 anions, which in oxides usually puts it 0.2 to 0.7 eV under the highest, and with nitrogen can put it further. Its conduction edge passes over up to as many empty levels that are spread over fewer than ten atoms.", "run_times": ["r²SCAN and HSE06 on the channel's crystal in our DFT code (8 atoms): 26 s on 16 vCPUs (Intel Xeon).", "melt, quench and vibrations of the glass with PET-MAD, 6 runs (92 atoms): 1,132 to 1,307 s each on 4 vCPUs (Intel Xeon).", "r²SCAN relaxation of the glass in our DFT code, 6 runs (92 atoms): 484 to 1,802 s each on 16 vCPUs (Intel Xeon).", "levels of the glass in our DFT code, once with HSE06 and twice with dielectric-dependent PBE0, 6 runs (92 atoms): 371 to 509 s each on 16 vCPUs (Intel Xeon).", "melt and quench of the insulator on the channel with PET-MAD, 10 runs (196 atoms): 357 to 986 s each on 16 vCPUs (AMD EPYC, Intel Xeon).", "r²SCAN relaxation of the stack in our DFT code, 10 runs (196 atoms): 131 to 305 s each on 16 vCPUs (Intel Xeon)."]}